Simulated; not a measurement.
{"formula": "BaSc4S6", "space_group": "Cmcm", "property": "electric field gradients and quadrupole couplings", "method": {"name": "r²SCAN", "program": "dft", "known_error": "In our tests on 74 crystals, 83 quadrupole couplings of various elements lay typically 10% from the measured ones, and within 25% four times in five, though small ones can be far off."}, "notes": ["The gradients are for atoms at rest. Vzz is the tensor's principal value of largest size. A coupling is the size of eQVzz/h, for the isotope's tabulated quadrupole moment Q (Stone, IAEA, INDC(NDS)-0833, 2021). A site's number counts its element's sites in the structure's order."], "caution": "Some of these results are doubtful; see the notes after them.", "values": {"sites": {"Ba": {"Vzz_1e21_V_per_m2": -6.7, "asymmetry": 0.86, "isotope": "137Ba", "quadrupole_coupling_size_MHz": 38.3, "highest_NQR_line_MHz": 21.3}, "Sc1": {"Vzz_1e21_V_per_m2": 0.75, "asymmetry": 0.21, "Vzz_axis": "at 42° to its shortest bond (to S)", "isotope": "45Sc", "quadrupole_coupling_size_MHz": 3.99, "highest_NQR_line_MHz": 0.852}, "Sc2": {"Vzz_1e21_V_per_m2": -2.74, "asymmetry": 0.1, "Vzz_axis": "towards a neighbouring S", "isotope": "45Sc", "quadrupole_coupling_size_MHz": 14.6, "highest_NQR_line_MHz": 3.12}, "S1": {"Vzz_1e21_V_per_m2": -1.26, "asymmetry": 0.52, "isotope": "33S", "quadrupole_coupling_size_MHz": 2.11, "highest_NQR_line_MHz": 1.1}, "S2": {"Vzz_1e21_V_per_m2": -3.26, "asymmetry": 0.8, "isotope": "33S", "quadrupole_coupling_size_MHz": 5.46, "highest_NQR_line_MHz": 3.01}, "S3": {"Vzz_1e21_V_per_m2": 1.33, "asymmetry": 0.43, "isotope": "33S", "quadrupole_coupling_size_MHz": 2.23, "highest_NQR_line_MHz": 1.15}, "S4": {"Vzz_1e21_V_per_m2": -1.59, "asymmetry": 0.43, "isotope": "33S", "quadrupole_coupling_size_MHz": 2.67, "highest_NQR_line_MHz": 1.38}}}, "structure": {"cell": {"a": 3.804, "b": 12.357, "c": 19.557}, "sites": [["Ba", "4c", 0, 0.1593, 0.25], ["Sc", "8f", 0, 0.0952, 0.6256], ["Sc", "8f", 0, 0.3633, 0.5389], ["S", "4a", 0, 0, 0], ["S", "4c", 0, 0.8526, 0.25], ["S", "8f", 0, 0.2701, 0.0827], ["S", "8f", 0, 0.4624, 0.6512]], "relaxed_in": "r²SCAN", "starting_structure": "a calculated one from the Alexandria database"}, "ground_state": {"method": "r²SCAN", "program": "dft", "energy_above_hull_meV_per_atom": 53, "magnetic_order": "none"}, "notes_on_the_results": {"notes": ["At Ba, S1, S2, S3 and S4, a coarser mesh of k-points may change the gradient by up to a quarter, or by 0.04 × 10²¹ V/m² where it is small.", "Where the asymmetry is near 1, Vzz's sign and axis say little."]}, "run_times": {"this_property": ["r²SCAN single point with electric field gradients, 2 runs (22 atoms): 19 s (216 k-points) and 25 s (480 k-points) on 16 vCPUs (AMD EPYC)."]}}